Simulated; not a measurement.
{"property": "binding energies and charge levels of a defect pair", "host": "diamond", "formula": "C", "space_group": "Fd-3m", "defect": "Ge on a site of C next to Sn on a site of C", "symbol": "Ge_C–Sn_C", "method": "The defects' values and the gaps are calculated by DFT, and not measured. The main ones are the hybrid HSE06's, with r²SCAN's beside them where those were obtained. The program is the DFT code, a plane-wave PAW code, at 420 eV, with one mean-value k-point in each supercell. In every functional the cell is held at r²SCAN's lattice, and the host's sites and the distances between them are r²SCAN's. At each charge r²SCAN relaxed many starts in the small cell (sites, bonds made or broken, spins and random moves), and the best of those in the main cell. HSE06 then relaxed the best few at the charges that might be stable, with further starts where a carrier might settle on one atom. In the main cell the lowest states' energies add r²SCAN's change from that k-point to a 2×2×2 mesh. Charged cells have Kumagai and Oba's correction (Phys. Rev. B 89, 195205), by our own code, with the static permittivity. Band edges are the perfect crystal's in the same functional, a hybrid's from a coarse mesh plus r²SCAN's change to a fine one, and they aren't shifted to the measured gap. As a check of the size, r²SCAN's lowest structures were relaxed again in the large cell. There is no spin–orbit coupling, dispersion term or vibrational energy. Each run's spin is collinear and fixed. Open shells with no net spin were tried only on dangling bonds in a covalent crystal, or where some moments had turned over by themselves. Holes on separate anions were mostly tried only with parallel spins, so their net spin is undecided.", "known_error": "Against 60 measured levels of pairs, most of them in Si and none a deep one in an oxide, this method's HSE06 missed by 0.09 eV on average and by at most 0.42, so close levels or spins may be in the wrong order, and 14 of the 60 came out metastable or at or beyond a band's edge. Against 18 measured binding energies HSE06 missed by 0.21 eV on average and by at most 0.74, nearly always binding too strongly. Other functionals' values weren't checked against measurements. Levels in wide-gap oxides and nitrides are probably less sure, since they move with the share of exact exchange. The large cell moved about 95% of r²SCAN's levels and bindings by 0.09 eV or less, though it tends to move a layered host's further. Searching 61 defects again, with three times the random moves, found a lower state in HSE06 for 5 of them, by 0.2 to 0.5 eV, and at 7 of 183 stable charges.", "definitions": "The two parts are nearest neighbours of their kinds of site, and an interstitial lies beside its partner or on an atom beside it. A binding energy is the separate parts' energy less the pair's, so it's positive where they attract. At a fixed charge the parts share it in the cheapest way that their counted states allow, which may leave a hole (h⁺) or an electron (e⁻) to the crystal. At a given Fermi level each has its own stable charge, and electrons come and go at that level. A neutral defect is the lowest of its neutral state and its charged ones with their carriers given to the crystal, at the band's edge or self-trapped. Each charge has the lowest sites, shape and spin that were found for it, so a level may join states on unlike sites. Levels are thermodynamic. Stable charges, structures and unlabelled values are HSE06's. A level at or just beyond an edge is of a localised state, and may lie inside the real gap, above all where HSE06's is too narrow. Another functional's values are for the same charges, from its own valence band, and may lie outside its own gap. They're left out where no such state was obtained in it, or its lowest isn't counted. A state isn't counted if a carrier has over 30% of its weight spread on the far half of the atoms, so shallow, hydrogen-like levels are missing, and such a donor or acceptor shows as charged across the gap. Nor is one in which the host breaks down at an extreme charge, by joining its anions with more holes than the parts bring or by further atoms leaving their sites, though most that have a milder charge's shape do count, as do most pairs with v_O at +2. Such states weren't searched in full. A state's energy is its cell's less the perfect cell's, with its electrons exchanged at the valence band's top and no reservoir for its atoms. Its nearest atoms are in Å from its middle. An atom's moment is the spin in its share of the cell, which can be a neighbour's dangling bond's. A small v is a vacancy.", "notes_with_values_in_HSE06_unless_they_name_another_method": ["Some of these results are doubtful; see the notes after them."], "band_gap_eV": {"HSE06": 5.3, "r2SCAN": 4.36}, "binding_energies": {"at_fixed_charge": [{"reaction": "Ge_C(0) + Sn_C(0) + 2 h⁺ → Ge_C–Sn_C(+2)", "binding_eV": {"HSE06": -1.77}}, {"reaction": "Ge_C(0) + Sn_C(0) + h⁺ → Ge_C–Sn_C(+1)", "binding_eV": {"HSE06": -2.17}}, {"reaction": "Ge_C(0) + Sn_C(0) → Ge_C–Sn_C(0)", "binding_eV": {"HSE06": -3.52, "r2SCAN": -3.55, "r2SCAN_in_the_large_cell": -3.45}}], "by_fermi_level_in_HSE06": [{"fermi_level": "the valence band's top", "reaction": "Ge_C(0) + Sn_C(0) → Ge_C–Sn_C(+2) + 2 e⁻", "binding_eV": {"HSE06": -1.77}}, {"fermi_level": "mid-gap", "reaction": "Ge_C(0) + Sn_C(0) → Ge_C–Sn_C(0)", "binding_eV": {"HSE06": -3.52}}, {"fermi_level": "the conduction band's bottom", "reaction": "Ge_C(0) + Sn_C(0) → Ge_C–Sn_C(0)", "binding_eV": {"HSE06": -3.52}}], "between_neutral_defects_in_HSE06": {"binding_eV": {"HSE06": -3.52}, "with_their_carriers_in_the_crystal": []}, "further_apart_in_r2SCAN": {"charge": 0, "about": "Some pairings beyond nearest neighbours, on the nearest pair's kinds of site, each relaxed once at its spin, with no search. A negative energy means that it's bound more strongly.", "pairings": [{"sites_apart_Å": 2.52, "energy_above_the_nearest_pair_eV": {"r2SCAN": -3.62}}, {"sites_apart_Å": 2.95, "energy_above_the_nearest_pair_eV": {"r2SCAN": -3.97}}, {"sites_apart_Å": 3.56, "energy_above_the_nearest_pair_eV": {"r2SCAN": -3.55}}]}}, "stable_charges_in_HSE06": [2, 1, 0], "charge_transition_levels": [{"transition": "(+2/+1)", "above_valence_band_eV": {"HSE06": 0.4, "r2SCAN": -0.02, "r2SCAN_in_the_large_cell": -0.03}, "below_conduction_band_in_HSE06_eV": 4.91}, {"transition": "(+1/0)", "above_valence_band_eV": {"HSE06": 1.35, "r2SCAN": 0.96, "r2SCAN_in_the_large_cell": 0.95}, "below_conduction_band_in_HSE06_eV": 3.96}], "parts_alone": {"Ge_C": {"stable_charges_in_HSE06": [0], "charge_transition_levels": []}, "Sn_C": {"stable_charges_in_HSE06": [0], "charge_transition_levels": []}}, "states": [{"method": "HSE06, with r²SCAN's change to the finer mesh in its energy", "charge": 2, "stable_for_fermi_levels_eV": [0.0, 0.4], "net_spin_μB": 0, "structure": "One Ge lies 0.58 Å from a 4-fold site of C, with 6 C at 1.74 to 2.17 Å and 1 Sn at 2.29 Å. One Sn lies on a 4-fold site of C, with 6 C at 1.87 to 2.46 Å and 1 Ge at 2.29 Å. Those two atoms are 2.29 Å apart.", "energy_eV": {"HSE06": -9800.355}, "of_which_Kumagai_Oba_correction_eV": 1.923, "nearest_atoms": ["Ge 0.66 -0.66 0.66", "Sn -0.66 0.66 -0.66", "C 1.34 -1.34 -0.79", "C -0.80 -1.34 1.34", "C 1.34 0.80 1.34", "C -1.64 1.64 0.60", "C 0.60 1.63 -1.63", "C -1.63 -0.60 -1.63"]}, {"method": "HSE06, with r²SCAN's change to the finer mesh in its energy", "charge": 1, "stable_for_fermi_levels_eV": [0.4, 1.35], "net_spin_μB": 1, "structure": "One Ge lies 0.42 Å from a 4-fold site of C, with 6 C at 1.75 to 2.29 Å and 1 Sn at 2.19 Å. One Sn lies on a 4-fold site of C, with 6 C at 1.87 to 2.43 Å and 1 Ge at 2.19 Å. Those two atoms are 2.19 Å apart. Its largest moments, in μB, are 0.25 on Ge and 0.20 on Sn.", "energy_eV": {"HSE06": -9799.958}, "of_which_Kumagai_Oba_correction_eV": 0.666, "nearest_atoms": ["Ge 0.63 0.63 -0.63", "Sn -0.63 -0.63 0.63", "C 1.44 -0.69 -1.44", "C -0.69 1.44 -1.44", "C 1.44 1.44 0.69", "C -1.59 0.65 1.59", "C -1.59 -1.59 -0.65", "C 0.65 -1.59 1.59"]}, {"method": "HSE06, with r²SCAN's change to the finer mesh in its energy", "charge": 0, "stable_for_fermi_levels_eV": [1.35, 5.3], "net_spin_μB": 0, "structure": "One Ge lies 0.35 Å from a 4-fold site of C, with 4 C at 1.75 to 2.35 Å and 1 Sn at 2.12 Å. One Sn lies on a 4-fold site of C, with 6 C at 1.87 to 2.45 Å and 1 Ge at 2.12 Å. Those two atoms are 2.12 Å apart.", "energy_eV": {"HSE06": -9798.612}, "of_which_Kumagai_Oba_correction_eV": 0, "nearest_atoms": ["Ge 0.61 -0.61 0.61", "Sn -0.61 0.61 -0.61", "C 1.48 0.64 1.48", "C 1.48 -1.48 -0.64", "C -0.64 -1.48 1.48", "C -1.59 -0.64 -1.60", "C 0.64 1.59 -1.59", "C -1.60 1.60 0.64"]}, {"method": "HSE06, with r²SCAN's change to the finer mesh in its energy", "charge": -1, "stable_for_fermi_levels_eV": null, "net_spin_μB": 1, "structure": "One Ge lies 0.88 Å from a 4-fold site of C, with 8 C at 1.70 to 2.33 Å and 1 Sn at 2.29 Å. One Sn lies on a 4-fold site of C, with 4 C at 1.91 to 2.20 Å and 1 Ge at 2.29 Å. Those two atoms are 2.29 Å apart. Of the host's other atoms, these have drawn apart: C–C from 1.54 to 2.47 Å. Its largest moments, in μB, are 0.25 on Sn, 0.14 on C and 0.10 on C.", "energy_eV": {"HSE06": -9792.298}, "of_which_Kumagai_Oba_correction_eV": -0.061}, {"method": "HSE06, with r²SCAN's change to the finer mesh in its energy", "charge": -2, "stable_for_fermi_levels_eV": null, "net_spin_μB": 0, "structure": "One Ge lies 0.73 Å from a 4-fold site of C, with 6 C at 1.71 to 2.27 Å and 1 Sn at 2.20 Å. One Sn lies on a 4-fold site of C, with 4 C at 1.91 to 2.50 Å and 1 Ge at 2.20 Å. Those two atoms are 2.20 Å apart. Of the host's other atoms, these have drawn apart: C–C from 1.54 to 2.30 Å.", "energy_eV": {"HSE06": -9786.529}, "of_which_Kumagai_Oba_correction_eV": 0.461}], "search": {"charges_tried": [-2, -1, 0, 1, 2, 3, 4], "r2SCAN_relaxations_in_the_small_cell": 290, "r2SCAN_relaxations_in_the_main_cell": 16, "HSE06_relaxations": 7}, "host_crystal": {"lattice": "relaxed in r²SCAN", "primitive_cell_Å": ["0.0000 1.7800 -1.7800", "-1.7800 -1.7800 0.0000", "0.0000 1.7800 1.7800"], "atoms_Å": ["C -1.3350 0.4450 -1.3350", "C -0.4450 1.3350 1.3350"], "static_permittivity_in_r2SCAN_xx_yy_zz": [5.8, 5.8, 5.8], "supercells": {"small": {"atoms": 96, "nearest_image_Å": 8.7}, "main": {"atoms": 216, "nearest_image_Å": 10.7, "matrix": [[-3, 0, 3], [-3, 0, -3], [-3, -6, -3]], "k_point": [0.23, -0.23, -0.25]}, "large": {"atoms": 512, "nearest_image_Å": 14.2}}}, "notes_on_the_results": {"notes_with_values_in_HSE06_unless_they_name_another_method": ["Ge_C–Sn_C(+2) moves, in r²SCAN, by -0.20 eV in the large cell, so its energy isn't converged with the size.", "Ge_C–Sn_C(+1) moves, in r²SCAN, by -0.22 eV in the large cell, so its energy isn't converged with the size.", "Ge_C–Sn_C(0) moves, in r²SCAN, by -0.23 eV in the large cell, so its energy isn't converged with the size."]}, "run_times": ["search of many r²SCAN relaxations, four at a time, in the small cell, 9 runs (96 atoms): 304 to 729 s each on 16 vCPUs (AMD EPYC).", "r²SCAN relaxation, in the main cell, 20 runs: 28 to 128 s each on 8 vCPUs (AMD EPYC, Intel Xeon).", "HSE06 band edges, in the primitive cell (2 atoms): 8 s on 32 vCPUs (AMD EPYC).", "r²SCAN band edges, in the primitive cell, 2 runs (2 atoms): 6 to 27 s each on 32 vCPUs (AMD EPYC).", "HSE06 relaxation, in the main cell, 8 runs: 4 to 9 s each on one H100.", "r²SCAN single point, in the main cell on 2×2×2 k-points, 19 runs: 28 to 121 s each on 16 vCPUs (AMD EPYC).", "r²SCAN single point, in the main cell, 7 runs: 19 to 58 s each on 8 vCPUs (AMD EPYC, Intel Xeon).", "r²SCAN relaxation, in the large cell: 44 s on 32 vCPUs (AMD EPYC).", "r²SCAN relaxation, in the large cell, 3 runs: 5 to 8 s each on one H100."]}